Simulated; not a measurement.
{"property": "formation energy and charge levels of a defect in a 2D semiconductor or insulator", "host": "monolayer SnSe₂ (1T)", "formula": "SnSe2", "defect": "an interstitial of O inside the layer", "symbol": "O_i", "series": ["Interstitials in monolayer SnSe₂, with what is put in changing", "Monolayers with O as an interstitial, with the host changing"], "method": "Plane-wave PAW DFT in our DFT code, on a free-standing monolayer that repeats only in its plane, with no symmetry and no vibrations. r²SCAN+rVV10 made 72 rough relaxations in a cell of 36 sites at one k-point, from different sites, remade bonds, random moves and net spins, and from the lowest neutral shapes among 120 relaxations in a learned potential. The search had no starts from the learned potential PET-MAD. In 3,051 other cases its starts gave a neutral form over 0.1 eV (4% of a typical gap) below the other first starts' in 1.0%, and such a form of another defect in 2.4%. That test covered only neutral states. r²SCAN+rVV10 relaxed the lowest few at each charge in the main cell of 108 sites at Γ, and HSE06, which has no dispersion here, relaxed the lowest few of those, and each charge's shape at the next. r²SCAN+rVV10 also tried HSE06's lowest. rev-vdW-DF2 relaxed only r²SCAN+rVV10's lowest, or failing that HSE06's. Each of these three functionals has its own lattice, which is held. Forces were brought under 0.025 eV/Å. The charges from −2 to +2 were tried. The screened hybrid is a single point on HSE06's structure. It is r²SCAN with a share of exact exchange that follows the sheet's calculated screening, from 10% at short range to 100% at long range. Spin–orbit coupling is only in the values that name it, which are single points with any moment along the normal. Each listed charge's lowest state in the main cell was tested by our DFT code's search for lower electronic states. A charged cell is corrected to a lone defect by our own form of the dielectric-slab correction (after Komsa and others, Phys. Rev. X 4, 031044), with r²SCAN+rVV10's static polarisabilities and the far atoms' potentials. The large cell has 192 sites.", "lab_check_and_known_error": "This kind missed its lab check for levels, sites and ionisation energies, and passed it for the type of doping. The levels were measured by tunnelling in Mo and W dichalcogenides on substrates, while these sheets are free, and are themselves uncertain by 0.1 to 0.35 eV. With spin–orbit shifts added, HSE06's one-electron levels missed 21 measured depths by 0.30 eV on average (14% of the gap, against a mark of 10%), mostly by being shallower, and ordered 87% of clearly different pairs rightly. Its charge transition levels missed 12 by 0.29 eV (15%), the screened hybrid's by 0.27 (14%), and both ordered only 55% rightly. HSE06 had the measured type of doping in 24 of 26 cases, and the site, shape or spin in 10 of 14, some of them measured on thicker crystals, and two hosts' ionisation energies missed by 3% on average. Before doubtful measurements were set aside those were 25 of 29, 10 of 15 and, for three hosts, 6%. No formation energy was checked against a measurement. In r²SCAN+rVV10, and mostly in Mo and W dichalcogenides, a cell about twice as large moved formation energies and levels by 0.02 eV on average (under 1% of the mean energy or gap), though a shallow carrier's can move by 0.2. In that functional VASP repeated 49 formation energies to 0.02 eV on average (0.7% of their mean size), and 99 levels to under 0.01 eV (0.3% of the gap). In 59 cases from across this kind, a search with three times the starts found an HSE06 state that was over 0.1 eV lower (4% of a typical gap) at 10 of 195 charges, by up to 0.85 eV, though at none in a Mo or W dichalcogenide.", "definitions": "A defect counts as named while its guests stay near their sites and no other atom leaves its own by most of a bond. Other defects of the same atoms, such as swaps, weren't searched in full. Charge transition levels are thermodynamic, between the lowest shapes and spins found at each charge, and include the weakly screened energy of charging a sheet in vacuum. Of the band gaps, only the screened hybrid's and G₀W₀'s have that energy too, so a level just beyond another method's edge (a negative depth) can be inside a free sheet's gap. The screened hybrid's depths can be a few tenths of an eV too large, as its gap is mostly wider than G₀W₀'s and lacks spin–orbit coupling. A substrate or a dielectric would narrow the gap, and make donors and acceptors shallower. A carrier spreads over the cell if its mean weight on the outer half of the atoms is over 60% of that on all. A charge that is only such a carrier isn't counted, and a method that doesn't hold a charge has no value for its levels. A defect that is positive at mid-gap acts as a donor, and one that is negative as an acceptor, while a neutral one may still be a deep trap. There two charges are given where a level lies within 0.1 eV, and a neutral defect's spread carrier counts as given up. The screening length is 2π times the in-plane polarisability. One-electron levels are Kohn–Sham eigenvalues above that method's valence band, aligned by the far atoms with no charge correction. They're among the ten bands on either side of the last filled one, less those that spread over the cell. Without spin or spin–orbit coupling each holds two electrons. HSE06's solid reservoirs have r²SCAN+rVV10's cells, which are scaled to its own minimum unless they hold layers, chains or molecules. In a limit that is rich in one of the host's elements, the monolayer sets the other's, and no further compound is considered. A method in which the monolayer is unstable against its elements has no such limits. Heights count from the bent sheet, and nearest atoms are in Å from the defect's middle, with z along the normal. Moments are Hirshfeld's. A small v is a vacancy.", "notes": ["In HSE06 and r²SCAN+rVV10 neutral O_i is metastable, since the same atoms are lower as another defect, which is described at the end. No barrier between them was calculated, and no other neutral value is of that form.", "At the charge -1, r²SCAN+rVV10 didn't hold a further electron at the defect.", "At the charge -2, r²SCAN+rVV10 didn't hold a further electron at the defect."], "host_values": {"lattice_constants_Å": {"HSE06": [3.823], "r²SCAN+rVV10": [3.815], "rev-vdW-DF2": [3.848]}, "bonds_in_HSE06_Å": {"Sn–Se": [2.7]}, "band_gap_eV": {"HSE06": 1.52, "screened hybrid": 2.36, "r²SCAN+rVV10": 1.1, "rev-vdW-DF2": 0.71, "r²SCAN+rVV10 with spin–orbit coupling": 1.08, "G₀W₀ from r²SCAN, on HSE06's structure": 2.19}, "valence_band_from_the_vacuum_eV": {"HSE06": -6.58, "screened hybrid": -7.05, "r²SCAN+rVV10": -6.34, "rev-vdW-DF2": -6.17, "r²SCAN+rVV10 with spin–orbit coupling": -6.29}, "static_screening_length_in_r²SCAN+rVV10_Å": 57.8, "carriers_trapped_by_the_perfect_sheet": {"about": "In the same cells and methods, the sheet with no defect was searched for a pair of holes or of electrons that traps itself, from joined atoms and broken bonds, and in HSE06 for a single carrier, from a few distortions. A positive depth means that they are lower trapped than in the band, and a negative one that the state is metastable. No barrier to trapping was calculated, and none of this was checked against a measurement.", "states": [{"carriers": "two holes", "structure_in_HSE06": "Of the host's atoms, these have drawn together: Se–Se from 3.82 to 2.39 Å. Of the host's atoms, these have drawn apart: Se–Sn from 2.70 to 3.85 Å (×2). The sheet bends by 0.2 Å across the cell.", "transition": "(+2/0)", "above_the_valence_band_eV": {"HSE06": -0.08, "screened hybrid": 0.24, "r²SCAN+rVV10": -0.44}}]}, "formation_energy_eV_per_formula_unit": {"HSE06": -1.22, "r²SCAN+rVV10": -1.11, "rev-vdW-DF2": -0.81}}, "formation_energy_when_neutral_eV": {"caution": "Some of these results are doubtful; see the notes after them.", "from O₂ gas": {"HSE06": -0.59, "r²SCAN+rVV10": -0.86, "rev-vdW-DF2": -1.03, "r²SCAN+rVV10 in the large cell": -0.83}, "notes_on_the_results": {"caution": ["At the charge 0 the same atoms were 0.1 eV lower as another defect, in HSE06, which isn't counted."]}}, "energy_released_as_the_free_neutral_atom_joins_the_sheet_eV": {"HSE06": 3.31, "r²SCAN+rVV10": 3.69, "rev-vdW-DF2": 4.11, "r²SCAN+rVV10 in the large cell": 3.66}, "charge_with_the_Fermi_level_at_mid_gap": {"HSE06": "0", "screened hybrid": "0", "r²SCAN+rVV10": "0", "rev-vdW-DF2": "0"}, "charges_stable_within_the_gap": {"HSE06": [2, 0], "screened hybrid": [2, 0]}, "charge_transition_levels": [{"transition": "(+2/+1)", "caution": "Some of these results are doubtful; see the notes after them.", "from_the_vacuum_eV": {"HSE06": -6.21, "screened hybrid": -6.4, "r²SCAN+rVV10": -6.48, "r²SCAN+rVV10 with spin–orbit coupling": -6.48, "r²SCAN+rVV10 in the large cell": -6.52}, "above_the_valence_band_eV": {"HSE06": 0.37, "screened hybrid": 0.64, "r²SCAN+rVV10": -0.15, "r²SCAN+rVV10 with spin–orbit coupling": -0.19, "r²SCAN+rVV10 in the large cell": -0.19}, "below_the_conduction_band_eV": {"HSE06": 1.15, "screened hybrid": 1.72, "r²SCAN+rVV10": 1.25, "r²SCAN+rVV10 with spin–orbit coupling": 1.27, "r²SCAN+rVV10 in the large cell": 1.29}, "notes_on_the_results": {"caution": ["At the charge +2 the same atoms were 0.4 eV lower as another defect, in HSE06, which isn't counted. In HSE06 the charge +1 is never the lowest (negative U)."]}}, {"transition": "(+1/0)", "caution": "Some of these results are doubtful; see the notes after them.", "from_the_vacuum_eV": {"HSE06": -6.56, "screened hybrid": -6.63, "r²SCAN+rVV10": -6.51, "r²SCAN+rVV10 with spin–orbit coupling": -6.5, "r²SCAN+rVV10 in the large cell": -6.5}, "above_the_valence_band_eV": {"HSE06": 0.02, "screened hybrid": 0.41, "r²SCAN+rVV10": -0.18, "r²SCAN+rVV10 with spin–orbit coupling": -0.2, "r²SCAN+rVV10 in the large cell": -0.17}, "below_the_conduction_band_eV": {"HSE06": 1.5, "screened hybrid": 1.95, "r²SCAN+rVV10": 1.28, "r²SCAN+rVV10 with spin–orbit coupling": 1.28, "r²SCAN+rVV10 in the large cell": 1.27}, "notes_on_the_results": {"caution": ["In HSE06 and the screened hybrid the perfect sheet's own level for trapped holes is deeper than this one or within 0.2 eV of it, so in this step the defect holds them little better, if at all. At the charge 0 the same atoms were 0.1 eV lower as another defect, in HSE06, which isn't counted. In HSE06 the charge +1 is never the lowest (negative U)."]}}, {"transition": "(+2/0)", "caution": "Some of these results are doubtful; see the notes after them.", "from_the_vacuum_eV": {"HSE06": -6.39, "screened hybrid": -6.52, "r²SCAN+rVV10": -6.5, "rev-vdW-DF2": -6.43, "r²SCAN+rVV10 with spin–orbit coupling": -6.49, "r²SCAN+rVV10 in the large cell": -6.51}, "above_the_valence_band_eV": {"HSE06": 0.19, "screened hybrid": 0.53, "r²SCAN+rVV10": -0.16, "rev-vdW-DF2": -0.26, "r²SCAN+rVV10 with spin–orbit coupling": -0.2, "r²SCAN+rVV10 in the large cell": -0.18}, "below_the_conduction_band_eV": {"HSE06": 1.33, "screened hybrid": 1.83, "r²SCAN+rVV10": 1.27, "rev-vdW-DF2": 0.97, "r²SCAN+rVV10 with spin–orbit coupling": 1.27, "r²SCAN+rVV10 in the large cell": 1.28}, "notes_on_the_results": {"caution": ["At the charge +2 the same atoms were 0.4 eV lower as another defect, in HSE06, which isn't counted. At the charge 0 the same atoms were 0.1 eV lower as another defect, in HSE06, which isn't counted."]}}], "agreement_of_the_methods": "HSE06, r²SCAN+rVV10 and rev-vdW-DF2 agree on the sign of the formation energy from the elements, and span 0.44 eV, or 43% of the largest. HSE06, screened hybrid, r²SCAN+rVV10 and rev-vdW-DF2 agree on its charge at mid-gap. From the vacuum, the 3 functionals' (+2/+1) levels span 0.27 eV, or 18% of HSE06's gap. From the vacuum, the 3 functionals' (+1/0) levels span 0.12 eV, or 8% of HSE06's gap. From the vacuum, the 4 functionals' (+2/0) levels span 0.13 eV, or 9% of HSE06's gap.", "states": [{"charge": 2, "method": "HSE06", "net_spin_μB": 0, "structure": "One O lies 1.02 Å from the sheet's middle plane, with 1 Se at 1.77 Å and 2 Sn at 2.21 and 2.35 Å. Of the host's atoms, these have drawn together: Se–Se from 3.82 to 2.34 Å. Of the host's atoms, these have drawn apart: Se–Sn from 2.70 to 3.25 Å, Se–Sn from 2.70 to 3.78 Å and Se–Sn from 2.70 to 4.06 Å. The sheet bends by 0.2 Å across the cell.", "Bader_charges_e": ["O -1.18"], "one_electron_levels_in_the_gap_eV": {"HSE06": [], "r²SCAN+rVV10 with spin–orbit coupling": []}, "charge_correction_eV": 2.22, "nearest_atoms": ["O 0.00 0.00 -0.97", "Se 0.51 1.26 -2.11", "Sn 1.71 -0.54 0.32", "Sn -2.04 -0.44 0.11", "Se 2.82 0.95 -1.97", "Se -0.18 -1.54 1.79", "Se 1.82 -2.59 -1.34", "Se -1.94 -2.59 -1.43", "Sn -0.06 3.24 -0.11", "Se 1.76 1.91 1.38", "Se -1.86 1.89 1.36", "Se -3.77 0.70 -1.61", "Sn -0.10 -3.77 0.18"]}, {"charge": 1, "method": "HSE06", "net_spin_μB": 1, "structure": "One O lies 1.07 Å from the sheet's middle plane, with 1 Se at 1.75 Å and 2 Sn at 2.31 Å. Of the host's atoms, these have drawn apart: Se–Sn from 2.70 to 3.49 Å (×2).", "largest_moments_μB": ["Se 0.57", "O 0.09", "Se 0.05", "Se 0.05"], "Bader_charges_e": ["O -1.15"], "one_electron_levels_in_the_gap_eV": {"HSE06": ["0.60: down, empty, 82% on Se, 11% on Sn, 7% on O"], "r²SCAN+rVV10 with spin–orbit coupling": ["0.09: empty"]}, "charge_correction_eV": 0.57, "nearest_atoms": ["O 0.00 0.00 -1.01", "Se 0.00 1.43 -2.02", "Sn 1.92 -0.47 0.20", "Sn -1.92 -0.47 0.20", "Se 0.00 -1.53 1.74", "Se 1.89 -2.58 -1.42", "Se -1.89 -2.58 -1.42", "Sn 0.00 3.19 0.01", "Se 1.82 1.88 1.48", "Se -1.82 1.87 1.48", "Se 3.63 0.71 -1.54", "Se -3.63 0.71 -1.54", "Sn 0.00 -3.74 0.14"], "next_states_found": [{"higher_by_eV": {"HSE06": 0.29}, "net_spin_μB": 1, "structure": "One O lies 1.02 Å from the sheet's middle plane, with 1 Se at 1.77 Å and 2 Sn at 2.23 and 2.31 Å. Of the host's atoms, these have drawn together: Se–Se from 3.82 to 2.34 Å. Of the host's atoms, these have drawn apart: Se–Sn from 2.70 to 3.26 Å, Se–Sn from 2.70 to 3.74 Å and Se–Sn from 2.70 to 4.09 Å. The sheet bends by 0.2 Å across the cell."}]}, {"charge": 0, "method": "HSE06", "net_spin_μB": 0, "structure": "One O lies 0.89 Å from the sheet's middle plane, with 1 Se at 1.80 Å and 2 Sn at 2.21 Å. Of the host's atoms, these have drawn apart: Se–Sn from 2.70 to 3.44 Å (×2). The sheet bends by 0.2 Å across the cell.", "Bader_charges_e": ["O -1.17"], "one_electron_levels_in_the_gap_eV": {"HSE06": ["0.06: filled, 88% on Se, 9% on Sn"], "r²SCAN+rVV10 with spin–orbit coupling": ["0.07 (×2): filled"]}, "nearest_atoms": ["O 0.00 0.00 -0.92", "Se 0.00 1.34 -2.11", "Sn 1.88 -0.43 0.16", "Sn -1.88 -0.43 0.16", "Se 0.00 -1.52 1.75", "Sn 0.00 3.18 -0.26", "Se -1.89 -2.59 -1.43", "Se 1.89 -2.59 -1.43", "Se 1.80 1.94 1.37", "Se -1.80 1.94 1.37", "Se -3.67 0.71 -1.57", "Se 3.67 0.71 -1.57", "Sn 0.00 -3.70 0.16"]}], "lowest_neutral_shapes_of_the_search": [{"method": "r²SCAN+rVV10, roughly, in the small cell", "above_the_lowest_eV": 0.0, "net_spin_μB": 0, "structure": "One O lies 0.86 Å from the sheet's middle plane, with 1 Se at 1.81 Å and 2 Sn at 2.20 Å. Of the host's atoms, these have drawn apart: Se–Sn from 2.71 to 3.43 Å (×2)."}, {"method": "r²SCAN+rVV10, roughly, in the small cell", "above_the_lowest_eV": 2.1, "net_spin_μB": 0, "structure": "One Se lies 0.36 Å beyond the sheet's outer plane of atoms, bridging two atoms, with 1 Se at 2.39 Å and 2 Sn at 2.66 and 3.04 Å. One O lies 1.70 Å inwards and 1.11 Å sideways from a site of Se, with 1 Se at 1.90 Å and 2 Sn at 2.08 and 2.28 Å. From it, that site's other neighbours are 1 Sn at 3.24 Å. Of the host's atoms, these have drawn apart: Se–Sn from 2.71 to 3.40 Å."}], "the_same_neutral_atoms_as_another_defect": {"lower_by_eV": {"HSE06": 0.05, "r²SCAN+rVV10": 0.05}, "method": "HSE06", "net_spin_μB": 0, "structure": "One Se lies 0.88 Å beyond the sheet's outer plane of atoms, bridging two atoms, with 1 Se at 2.28 Å and 1 Sn at 2.62 Å. One O lies 0.88 Å inwards and 0.27 Å sideways from a site of Se, with 3 Sn at 2.11 and 2.17 (×2) Å. Of the host's atoms, these have drawn apart: Se–Sn from 2.70 to 3.73 Å. The sheet bends by 0.2 Å across the cell."}, "run_times": ["r²SCAN+rVV10 single point in our DFT code (36 atoms): 18 s on 4 vCPUs (AMD EPYC).", "r²SCAN+rVV10 rough relaxations of the search, up to eight in turn, in our DFT code, 14 runs (37 atoms): 163 to 1,064 s each on 4 vCPUs (AMD EPYC 9755).", "relaxations with a learned potential, and not DFT (37 atoms): 3 s on one shared H100.", "r²SCAN+rVV10 single point in our DFT code, 5 runs (108 to 109 atoms): 64 to 246 s each on 16 vCPUs (AMD EPYC, AMD EPYC 9755).", "r²SCAN+rVV10 relaxation in our DFT code, 9 runs (109 atoms): 278 to 814 s each on 16 vCPUs (AMD EPYC 9755).", "HSE06 single point in our DFT code (108 atoms): 17 s on one H200.", "HSE06 relaxation in our DFT code, 9 runs (109 atoms): 20 to 46 s each on one H100.", "r²SCAN+rVV10 search for a lower electronic state in our DFT code, 4 runs (109 atoms): 402 to 707 s each on 16 vCPUs (AMD EPYC 9755).", "HSE06 search for a lower electronic state in our DFT code, 4 runs (109 atoms): 53 to 61 s each on one H100.", "screened hybrid single point in our DFT code (108 atoms): 58 s on one H200.", "screened hybrid single point with a search for a lower electronic state in our DFT code, 3 runs (109 atoms): 69 to 163 s each on one H100.", "rev-vdW-DF2 single point in our DFT code (108 atoms): 41 s on 16 vCPUs (AMD EPYC).", "rev-vdW-DF2 relaxation with a search for a lower electronic state in our DFT code, 3 runs (109 atoms): 246 to 726 s each on 16 vCPUs (AMD EPYC 9755).", "r²SCAN+rVV10 spin–orbit single point in our DFT code (108 atoms): 20 s on one H200.", "r²SCAN+rVV10 spin–orbit single point with a search for a lower electronic state in our DFT code, 3 runs (109 atoms): 17 to 47 s each on one H100.", "r²SCAN+rVV10 single point in our DFT code (192 atoms): 17 s on one H100.", "r²SCAN+rVV10 relaxation in our DFT code, 3 runs (193 atoms): 25 to 89 s each on one H100."]}